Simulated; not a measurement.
{"formula": "C12H12CuN2O6S", "space_group": "C2/c", "property": "effective masses", "method": {"name": "r²SCAN+rVV10 without spin–orbit coupling or phonons, as the bare bands' conductivity masses, averaged over each edge's carriers at 300 K", "program": "The DFT code and BoltzTraP2 26.3.1"}, "notes": ["A carrier's mass is the harmonic mean over directions.", "The distance to the next band is the least at one k-point, among the states within 0.1 eV of the edge.", "A density-of-states mass is that of one band with both spins which would hold as many carriers.", "The moments are held in their order, which a real crystal may have lost at 300 K. Another order, even of nearly the same energy, can halve or double a heavy mass.", "Values are capped at 50 mₑ. A heavier mass is only rough, and the interpolation's noise can make it far too light.", "Coordinates of k are in the reciprocal axes of the conventional cell.", "The remaining notes are on the crystal's structure and ground state.", "r²SCAN binds monovalent Cu in oxides too weakly against divalent Cu and the metal, by about 0.1 eV for each Cu atom in our test against measurement. So it makes Cu₂O unstable against CuO and Cu, though the real one is stable.", "Without a U, the gap in r²SCAN+rVV10 of a compound with moments on an open d shell can be several times too narrow.", "r²SCAN+rVV10 can choose the wrong magnetic order, or give one to a crystal that really has none."], "caution": "Some of these results are doubtful; see the notes after them.", "values": {"electron_mass_mₑ": "over 50", "electron_masses_by_direction_mₑ": {"along b": "over 50", "along a": "over 50", "normal to the ab plane": "over 50"}, "electron_density_of_states_mass_mₑ": 19, "effective_density_of_conduction_states_at_300_K_per_cm3": 2.1e+21, "conduction_bottom_at": "zone-boundary point k = (0, 0, 0.5)", "distance_to_the_next_conduction_band_of_its_spin_eV": 0.0, "distance_to_the_conduction_bottom_of_the_other_spin_eV": 0.42, "hole_mass_mₑ": 20, "hole_masses_by_direction_mₑ": {"along c": 7.0, "along b": "over 50", "normal to the bc plane": "over 50"}, "hole_density_of_states_mass_mₑ": 11, "effective_density_of_valence_states_at_300_K_per_cm3": 9.7e+20, "valence_top_at": "zone-boundary point k = (0.5, 0.5, −0.5)", "distance_to_the_next_valence_band_of_its_spin_eV": 0.0, "distance_to_the_valence_top_of_the_other_spin_eV": 0.08}, "structure": {"cell": {"a": 14.703, "b": 13.683, "c": 7.009, "beta": 112.01}, "sites": [["N", "8f", 0.0917, 0.1865, 0.2632], ["H", "8f", 0.0832, 0.1492, 0.7544], ["H", "8f", 0.093, 0.4085, 0.1238], ["H", "8f", 0.0908, 0.4578, 0.325], ["H", "8f", 0.1882, 0.3866, 0.7194], ["H", "8f", 0.2139, 0.2624, 0.2758], ["H", "8f", 0.2362, 0.051, 0.7727], ["Cu", "4e", 0, 0.2956, 0.25], ["C", "8f", 0.047, 0.08, 0.7538], ["C", "8f", 0.0494, 0.0982, 0.2562], ["C", "8f", 0.0981, 0.0093, 0.2597], ["C", "8f", 0.183, 0.1901, 0.2706], ["C", "8f", 0.1952, 0.0153, 0.2692], ["C", "8f", 0.2374, 0.1056, 0.2737], ["O", "8f", 0.0408, 0.3044, 0.6269], ["O", "8f", 0.0788, 0.4289, 0.8926], ["O", "8f", 0.1007, 0.3937, 0.2693], ["S", "4e", 0, 0.6361, 0.25]], "relaxed_in": "r²SCAN+rVV10", "starting_structure": "a measured one from the Crystallography Open Database"}, "ground_state": {"method": "r²SCAN+rVV10", "program": "dft", "energy_above_hull_meV_per_atom": 188, "magnetic_order": "ferromagnetic", "kind_of_order_is_decided_in_this_method": false}, "notes_on_the_results": {"notes": ["Electrons, whose edge lies at the zone-boundary point k = (0, 0, 0.5): 160 mₑ along b, 170 along a and 2200 normal to the ab plane, with a harmonic mean of 240. Their density-of-states mass, that of one band with both spins which would hold as many carriers as all their valleys do, is 19.3 mₑ. Two bands of one spin meet at the edge, to within 5 meV. The other spin's edge lies about 0.42 eV higher.", "The valence band comes within 0.02 eV of its top at the zone-boundary point k = (0, 0, 0.5) too.", "Holes, whose edge lies at the zone-boundary point k = (0.5, 0.5, −0.5): 7.05 mₑ along c, 120 along b and 440 normal to the bc plane, with a harmonic mean of 19.7. Their band comes within 0.02 eV of that edge at the zone-boundary point k = (0, 0, 0.5), where the gap counts as direct. Their density-of-states mass, that of one band with both spins which would hold as many carriers as all their valleys do, is 11.4 mₑ. At the edge's own wavevector, the next band of its spin lies 0.01 eV lower. Among the states within 0.1 eV of the edge, that vertical distance falls to zero. The other spin's edge lies about 0.08 eV lower.", "HSE06 puts the conduction bottom near k = (0.45, 0, −0.47), so the electrons' masses may differ from these.", "HSE06 puts the valence top at zone-boundary point k = (0, 1, 0), so the holes' masses may differ from these.", "The gap of these bands, 2.00 eV, is well under HSE06's, 3.54, but HSE06 can overstate the gaps of such compounds, so either may be the nearer.", "The remaining notes are on the crystal's structure and ground state.", "The magnetic order is undecided, since the lowest states are too close to rank with confidence."], "on_the_method": {"known_error": "We have no test on magnets or on bands as narrow as its electrons' and holes', whose masses depend strongly on the functional, and whose real carriers often hop as small polarons."}}, "run_times": {"this_property": ["r²SCAN+rVV10 single point with band energies, 5 runs (68 atoms, 75 k-points, spin-polarised): from 41 s (bands at 2 k-points) to 2.7 min (bands at 320 k-points) on 16 vCPUs (AMD EPYC), summing to 9.3 min.", "BoltzTraP2, band interpolation and Boltzmann transport (68 atoms, 13 bands, 171 irreducible k-points): 4 s on 4 vCPUs (AMD EPYC).", "Together these used 2.5 vCPU-hours."]}}